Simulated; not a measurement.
{"formula": "BaS", "space_group": "Fm-3m", "property": "point defect", "of": {"defect": "F on S's site"}, "method": {"name": "HSE06 supercell at one k-point, with the atoms held where r²SCAN+rVV10 left them after a search in PBEsol, and corrected for its size", "program": "VASP 6.6.1, with our DFT code for the band gap and the permittivities, and pydefect 0.10.1 for the correction"}, "notes": ["Charges from +1 to −1 were calculated, in a supercell of 54 atoms whose images lie 13.6 Å apart. There, at one mean-value k-point, away from Γ, VASP relaxed ten defect structures with PBEsol, and then, with r²SCAN+rVV10, the best at each charge that the defect held. A relaxation stops, often at its first step in the second functional, once it is predicted to gain under 4 meV more in the first or 8 meV in the second, and that gain is counted. One that runs out of steps may have up to 50 meV left. The size correction (after Kumagai and Oba) uses a static permittivity of 12.7.", "Only the nearest neighbours are listed, so longer bonds may be left out.", "The remaining notes are on the crystal's structure and ground state.", "The gap in r²SCAN+rVV10 is typically 20 to 30% too narrow, by our tests."], "caution": "Some of these results are doubtful; see the notes after them.", "structure": {"cell": {"a": 6.392}, "sites": [["Ba", "4a", 0, 0, 0], ["S", "4b", 0.5, 0.5, 0.5]], "relaxed_in": "r²SCAN+rVV10", "starting_structure": "a measured one from the Crystallography Open Database"}, "values": {"host_band_gap_eV": 3.12, "stable_charges": [1, 0], "transition_levels": [{"charges": "+1/0", "above_valence_band_eV": 3.08, "below_conduction_band_eV": 0.04, "kind": "shallow donor"}]}, "ground_state": {"method": "r²SCAN+rVV10", "program": "our DFT code", "energy_above_hull_meV_per_atom": 0, "magnetic_order": "none"}, "notes_on_the_results": {"notes": ["VASP then ran HSE06 on two of the defect's structures and on the perfect cell, with the atoms held. Those are the states that were stable in r²SCAN or might become so, and the hybrid hasn't tested any other charge. The valence-band top is the perfect cell's highest level, moved by r²SCAN's step from its k-point to the true top, and the gap of 3.1 eV is HSE06's by our DFT code.", "As the Fermi level rises through the gap, the defect's charge goes from +1 to 0. (+1/0) is shallow: no deeper state of its electron was found, and a hydrogen-like model with a calculated band mass of 0.42 free-electron masses binds it by roughly 0.035 eV. No negative state was found to be stable in the gap.", "Counting from the valence-band top, the study from r²SCAN+rVV10's energies, in the same gap, has (+1/0) shallow, about 0.035 eV from the conduction-band bottom by a hydrogen-like model.", "At a charge of +1, it has 3 Ba at 2.81 Å, where S had 6 Ba at 3.20 Å (of which 3 Ba are now 3.65 Å away), and lies 0.6 Å off the site.", "In HSE06 some of the charge is in a band at a charge of 0, so that state is left out.", "At a charge of −1 the extra electrons spread widely from each of the search's usual starting structures that settled in PBEsol, whose conduction band lies too low. So three distorted starting structures were relaxed again at a k-point where that band lies 0.26 eV higher. None gave a settled structure with those electrons localised in the gap. A DX centre isn't ruled out.", "These further numbers aren't settled. A state at a charge of 0 isn't counted, since some of the charge is in a band. If it is counted, then by HSE06's own states, at +1 and 0, (+1/0) lies 0.05 eV inside the conduction band. The energy of so spread an electron depends on the cell. At its one k-point, the perfect crystal's lowest empty level lies 0.27 eV above the conduction-band bottom, and the electron gains up to 0.07 eV by exchange with itself.", "A shallow level's depth isn't the hybrid's own, since the model takes its mass and permittivity from the study in r²SCAN. HSE06 often makes so wide a gap too narrow, by a few tenths of an eV or, in the widest, by over 2 eV, so levels may lie further from one edge or both than is given, and one just inside the true gap may be missed."], "on_the_method": {"known_error": "Twenty donors' levels were 0.13 eV from measured ones on average, but the eight deeper than 0.1 eV were 0.3 off and the worst 1.2."}}, "run_times": {"this_property": ["Our DFT code, r²SCAN single point, 2 runs (2 atoms): 4 s (5×5×5 k-mesh) and 4 s (8×8×8 k-mesh) on 4 vCPUs (AMD EPYC).", "Our DFT code, r²SCAN single point with band energies, 3 runs (2 atoms, 5×5×5 k-mesh): from 3 s (bands at 6 k-points) to 5 s (bands at 47 k-points) on 4 vCPUs (AMD EPYC), summing to 12 s.", "Our DFT code, HSE06 single point with band energies (2 atoms, 5×5×5 k-mesh, bands at 2 k-points): 10 s on 16 vCPUs (Intel Xeon).", "Our DFT code, r²SCAN single point with band energies (2 atoms, 7×7×7 k-mesh, bands at 4 k-points): 4 s on 4 vCPUs (Intel Xeon).", "Our DFT code, r²SCAN DFPT Γ-point phonons, permittivity and Born charges with their ground state (2 atoms, 6×6×6 k-mesh, further k-points of its own for the field's response): 11 s on 4 vCPUs (Intel Xeon).", "pydefect, finite-size charge corrections, 9 runs: 2 s each on 4 vCPUs (AMD EPYC), summing to 18 s.", "Its runs, timed or not, include those on the perfect crystal, and the semilocal search for the defect's structures."]}}